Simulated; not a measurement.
{"formula": "C13H10N4", "space_group": "Cc", "property": "orbital make-up of the electronic states", "method": {"name": "r²SCAN+rVV10, with Löwdin's projections of the states", "program": "our DFT code", "known_error": "In our tests on 61 crystals, our DFT code and VASP agreed within 0.05 eV on a centre and 1 point on a share nine times in ten, but another choice of orbitals often changes a share by 10 to 60% of itself, and typically moves a centre by 0.1 eV, or by 0.3 for an early metal's d and 0.7 for a metal's p."}, "notes": ["Our DFT code projects the states on free atoms' orbitals, made orthogonal by Löwdin's method, and our own script averages over energy, so counts and shares are approximate.", "A shell's centre is the mean energy of the middle 80% of its filled states, over all its element's atoms, and its marks are the means around their 10% and 90% points. Its count includes its share of the bonds, so a formally empty shell has one too.", "What a shell has below the lowest energy that is counted, as in the 2s bands of N, O and F, is left out, so its count can be short.", "Energies are from the valence-band top, and states are counted down to −12 eV. A shell may have gaps between its marks, so its centre is a mean and needn't be a level. Weight in a distant band can pull a mark far out, and the centre too.", "The shares of the highest filled and the lowest empty state are means over any states that are degenerate with them. Those within 0.3 eV can differ, since a flatter band nearby can outweigh that state.", "The rest of the states lies in shells that aren't named, such as most elements' outer s, or in no orbital, as between the atoms."], "caution": "The crystal's structure or ground state is in some doubt; see the notes after the results.", "values": {"filled_shells": {"C 2p": {"electrons_per_atom": 2.7, "centre_eV": -5.41, "lower_mark_eV": -9.7, "upper_mark_eV": -1.9}, "H 1s": {"electrons_per_atom": 0.7, "centre_eV": -6.07, "lower_mark_eV": -9.6, "upper_mark_eV": -3.4}, "N 2p": {"electrons_per_atom": 3.2, "centre_eV": -4.54, "lower_mark_eV": -8.5, "upper_mark_eV": -2.0}}, "shares_within_0.3_eV_of_the_valence_band_top_percent": {"C 2p": 61, "N 2p": 33, "H 1s": 5, "the rest": 1}, "shares_within_0.3_eV_of_the_conduction_band_bottom_percent": {"C 2p": 51, "N 2p": 45, "H 1s": 1, "the rest": 2}, "shares_of_the_highest_filled_state_percent": {"C 2p": 66, "N 2p": 29, "H 1s": 4, "the rest": 1}, "shares_of_the_lowest_empty_state_percent": {"C 2p": 50, "N 2p": 47, "H 1s": 1, "the rest": 2}}, "structure": {"cell": {"a": 11.306, "b": 12.069, "c": 7.854, "beta": 90.07}, "sites": [["C", "4a", 0, 0.0938, 0], ["C", "4a", 0.0175, 0.3157, 0.0932], ["C", "4a", 0.0513, 0.1213, 0.1542], ["C", "4a", 0.0603, 0.2329, 0.2013], ["C", "4a", 0.1355, 0.3777, 0.4122], ["C", "4a", 0.1797, 0.3603, 0.5945], ["C", "4a", 0.1881, 0.2359, 0.6042], ["C", "4a", 0.2332, 0.168, 0.7325], ["C", "4a", 0.2821, 0.2014, 0.8857], ["C", "4a", 0.29, 0.3125, 0.9412], ["C", "4a", 0.3289, 0.1225, 1.0001], ["C", "4a", 0.457, 0.3242, 0.3913], ["C", "4a", 0.4656, 0.2134, 0.4393], ["H", "4a", 0.0221, 0.4021, 0.1291], ["H", "4a", 0.0554, 0.4277, 0.405], ["H", "4a", 0.0851, 0.058, 0.2386], ["H", "4a", 0.1167, 0.3915, 0.6886], ["H", "4a", 0.2024, 0.413, 0.3278], ["H", "4a", 0.2332, 0.0798, 0.7063], ["H", "4a", 0.2642, 0.4012, 0.6163], ["H", "4a", 0.417, 0.3469, 0.2706], ["H", "4a", 0.4305, 0.1488, 0.3579], ["H", "4a", 0.4924, 0.4927, 0.4657], ["N", "4a", 0.1101, 0.2625, 0.3572], ["N", "4a", 0.1452, 0.187, 0.4665], ["N", "4a", 0.2975, 0.4022, 0.9932], ["N", "4a", 0.3701, 0.0597, 0.0953]], "relaxed_in": "r²SCAN+rVV10", "starting_structure": "a measured one from the Crystallography Open Database"}, "ground_state": {"method": "r²SCAN+rVV10", "program": "our DFT code", "energy_above_hull_meV_per_atom": 296, "magnetic_order": "none"}, "notes_on_the_results": {"notes": ["The remaining notes are on the crystal's structure and ground state.", "In our tests on crystals of molecules, so narrow a gap in r²SCAN+rVV10 was typically 25 to 40% narrower than HSE06's, which may itself be too narrow."]}, "run_times": {"this_property": ["Our DFT code, r²SCAN+rVV10 single point with density of states (54 atoms, 36 k-points, 7×7×7 k-mesh for the density of states): 6.5 min on 16 vCPUs (Intel Xeon)."]}}